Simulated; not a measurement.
{"formula": "RbCoRuCl6", "space_group": "C2", "property": "orbital make-up of the electronic states", "method": {"name": "r²SCAN+U+rVV10 (U = 2.3 eV on Co), with Löwdin's projections of the states", "program": "our DFT code", "known_error": "In our tests on eleven compounds of Cr to Ni, VASP's U, which acts on other orbitals than our DFT code's, gave the d states 1 to 9 points more of the valence edge, in one made the lowest empty state another band's, and moved the d states' centre up by up to 0.4 eV and the anion's p down by up to 0.6 in the five where those were compared, while another choice of orbitals often changes a share by 10 to 60% of itself."}, "notes": ["Our DFT code projects the states on free atoms' orbitals, made orthogonal by Löwdin's method, and our own script averages over energy, so counts and shares are approximate.", "A shell's centre is the mean energy of the middle 80% of its filled states, over all its element's atoms, and its marks are the means around their 10% and 90% points. Its count includes its share of the bonds, so a formally empty shell has one too.", "Energies are from the valence-band top, and states are counted down to −12 eV, or −17 for Rb 4p and Cl 3p. A shell may have gaps between its marks, so its centre is a mean and needn't be a level. Weight in a distant band can pull a mark far out, and the centre too.", "The U lowers the filled states of the shell that it acts on and raises the empty ones, so these figures depend on its size.", "The shares of the highest filled and the lowest empty state are means over any states that are degenerate with them. Those within 0.3 eV can differ, since a flatter band nearby can outweigh that state.", "The rest of the states lies in shells that aren't named, such as most elements' outer s, or in no orbital, as between the atoms. Most metals' empty p shells aren't projected on, so their neighbours' counts and shares take in part of that weight.", "These states are calculated without spin–orbit coupling, which would split Rb 4p.", "The remaining notes are on the crystal's structure and ground state.", "The crystal's structure is within 0.1 Å of space group P312.", "r²SCAN+U+rVV10 can choose the wrong magnetic order, or give one to a crystal that really has none.", "With a U, an order of the d orbitals can distort a crystal far more than it really does."], "caution": "The crystal's structure or ground state is in some doubt; see the notes after the results.", "structure": {"cell": {"a": 6.212, "b": 10.74, "c": 7.334, "beta": 90.46}, "sites": [["Rb", "2a", 0, 0, 0], ["Co", "2b", 0, 0.6691, 0.5], ["Ru", "2b", 0, 0.3334, 0.5], ["Cl", "4c", 0.1293, 0.4975, 0.689], ["Cl", "4c", 0.1737, 0.1872, 0.6869], ["Cl", "4c", 0.1869, 0.8223, 0.6853]], "relaxed_in": "r²SCAN+U+rVV10 (U = 2.3 eV on Co)", "starting_structure": "a calculated one from the Alexandria database"}, "values": {"filled_shells": {"Rb 4p": {"electrons_per_atom": 6.0, "centre_eV": -10.27, "lower_mark_eV": -10.3, "upper_mark_eV": -10.2}, "Co 3d": {"electrons_per_atom": 7.2, "centre_eV": -4.01, "lower_mark_eV": -5.9, "upper_mark_eV": -1.7}, "Ru 4d": {"electrons_per_atom": 6.6, "centre_eV": -2.26, "lower_mark_eV": -5.1, "upper_mark_eV": -0.1}, "Cl 3p": {"electrons_per_atom": 5.5, "centre_eV": -3.39, "lower_mark_eV": -5.2, "upper_mark_eV": -1.7}}, "shares_within_0.3_eV_of_the_valence_band_top_percent": {"Ru 4d": 71, "Cl 3p": 26, "Co 3d": 1, "the rest": 2}, "shares_within_0.3_eV_of_the_conduction_band_bottom_percent": {"Ru 4d": 77, "Cl 3p": 20, "Co 3d": 1, "the rest": 3}, "shares_of_the_highest_filled_state_percent": {"Ru 4d": 69, "Cl 3p": 29, "Co 3d": 1, "the rest": 1}, "shares_of_the_lowest_empty_state_percent": {"Ru 4d": 78, "Cl 3p": 18, "Co 3d": 1, "the rest": 3}}, "ground_state": {"method": "r²SCAN+U+rVV10", "program": "our DFT code", "energy_above_hull_meV_per_atom": 50, "magnetic_order": "antiferromagnetic", "kind_of_order_is_decided_in_this_method": false}, "notes_on_the_results": {"notes": ["The highest energy at which Rb 4p holds most of the states is −10.16 eV, and the next band begins 4.20 eV above that.", "The remaining notes are on the crystal's structure and ground state.", "The crystal's relaxation began in space group P312 with 9 atoms in the primitive cell, and didn't keep that symmetry.", "The magnetic order is undecided, since the lowest states are too close to rank with confidence.", "The gap depends on the order: in r²SCAN+U+rVV10 and on the same k-points, another state, with a net moment of 2.0 μB per formula unit, has a gap that is 0.12 eV narrower.", "The electrons with a U may settle in several states, and this is the lowest that a search found in this cell.", "The crystal has moments on Ru, which has no U, and in our tests on such compounds the gap in r²SCAN+U+rVV10 was typically a third of HSE06's.", "The ground state leaves out spin–orbit coupling, which is strong on Ru, and can change or remove the moments, and with them the order and any gap."]}, "run_times": {"this_property": ["Our DFT code, r²SCAN+U+rVV10 single point with density of states (18 atoms, 80 k-points, 490-point k-mesh for the density of states, spin-polarised): 4.2 min on 16 vCPUs (Intel Xeon)."]}}